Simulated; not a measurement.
{"formula": "Sr2Au", "space_group": "Pnma", "property": "relaxed structure and formation energy", "method": {"name": "r²SCAN", "program": "dft", "known_error": "On alloys and other crystals with few anions or none in our tests, it missed measured formation enthalpies by 0.05 eV per atom and volumes by 1.5% on average. Its competing phases and elements may have used any of our builds. Put on one zero, their energies agreed within 0.13 meV per atom in nine of ten, but about one magnetic run in fifty ended in another state."}, "notes": ["A learned potential took the relaxation's first steps, and DFT finished it. No distortion of lower symmetry was looked for, except any that an order of spins or orbitals brings, so the crystal may be unstable against one.", "The values with spin–orbit coupling rest on a further run, with no atom moved. All the others leave it out.", "The hull is built from a list of measured and predicted phases of these elements, in the same method. Most of those were relaxed by a learned potential and then loosely by DFT, which in a few left the potential's cell as it was.", "In our tests the cohesive energies of 22 transition metals missed by 0.4 eV per atom on average, and a compound carries its elements' errors in proportion.", "The states at the Fermi level are averaged over about 0.1 eV.", "A label such as Sr1 counts that element's sites, in the structure's order.", "The formation energy is relative to fcc Sr (ferromagnetic in r²SCAN, unlike the real metal; the moments lower that metal by about 8 meV per Sr atom) and fcc Au."], "structure": {"cell": {"a": 8.358, "b": 4.95, "c": 10.113}, "sites": [["Sr", "4c", 0.0158, 0.25, 0.163], ["Sr", "4c", 0.1432, 0.25, 0.575], ["Au", "4c", 0.2485, 0.25, 0.89]], "relaxed_in": "r²SCAN", "before_relaxation": {"source": "a calculated one from the Alexandria database", "space_group": "Pnma", "cell": {"a": 8.454, "b": 4.922, "c": 10.199}, "sites": [["Sr", "4c", 0.0201, 0.25, 0.1658], ["Sr", "4c", 0.1449, 0.25, 0.5703], ["Au", "4c", 0.2517, 0.25, 0.8824]]}}, "values": {"formation_energy_eV_per_atom": -0.552, "energy_above_hull_meV_per_atom": 38, "cohesive_energy_eV_per_atom": 2.89, "band_gap_eV": 0.0, "states_at_fermi_level_per_eV_per_atom": 0.8, "unenhanced_sommerfeld_coefficient_mJ_per_K2_per_mol_of_atoms": 1.89, "density_g_per_cm3": 5.91, "volume_Å3_per_atom": 34.87, "magnetic_order": "none", "formation_energy_with_spin_orbit_eV_per_atom": -0.561, "band_gap_with_spin_orbit_eV": 0.0, "states_at_fermi_level_with_spin_orbit_per_eV_per_atom": 0.78, "dimensions_of_bonding": 3, "is_polar": false, "nearest_neighbours_Å": {"Sr–Au": 3.23}, "neighbours": {"Sr1": "5 Au (2 at 3.36, 1 at 3.38 and 2 at 3.91 Å) and 7 Sr at 3.86 to 4.13 Å", "Sr2": "4 Au (2 at 3.23, 1 at 3.30 and 1 at 3.32 Å) and 7 Sr at 3.76 to 3.94 Å", "Au": "9 Sr (7 at 3.23 to 3.38 and 2 at 3.91 Å)"}, "lowest_mixture_of_other_formulas": [{"formula": "Sr7Au3", "space_group": "Pnma", "share_of_atoms": 0.667, "formation_energy_eV_per_atom": -0.539, "structure_is_by_analogy": true}, {"formula": "Sr3Au2", "space_group": "R-3", "share_of_atoms": 0.333, "formation_energy_eV_per_atom": -0.693, "structure_is_from": "the Materials Project"}], "energy_above_that_mixture_meV_per_atom": 38}, "notes_on_the_results": {"notes": ["Another structure of this formula, one built by analogy with a form of SrCaAu, in space group Pbca, lies 38 meV per atom below the crystal. That structure has a formation energy of −0.590 eV per atom and 37.9 Å³ per atom, and is listed with 24 atoms in its primitive cell. On its own mesh of k-points, that structure's gap is zero in r²SCAN.", "The Sr₇Au₃ in the mixture lies 2 meV per atom below a measured form, which is in space group P6_3mc (COD 1510514).", "The relaxed crystal is itself among the listed phases, one built by analogy.", "No lower state came from starting with parallel or opposed spins."]}, "run_times": {"relaxation_and_ground_state": ["The learned potential PET-MAD, first guess at the structure, which DFT may not use (12 atoms): 17 s on 4 vCPUs (AMD EPYC).", "r²SCAN single point, 9 runs (12 atoms): from 18 s (90 k-points, light settings) to 2.5 min (90 k-points, spin-polarised, light settings) on 4 vCPUs (Intel Xeon), summing to 11 min.", "r²SCAN single point, 2 runs (12 atoms): 10 s (224 k-points) and 38 s (90 k-points, spin-polarised, light settings) on 16 vCPUs (Intel Xeon).", "r²SCAN relaxation (12 atoms, 108 k-points, 5 steps): 29 s on 16 vCPUs (Intel Xeon).", "r²SCAN single point with band energies (12 atoms, 108 k-points, bands at 129 k-points): 22 s on 16 vCPUs (Intel Xeon).", "r²SCAN single point with density of states (12 atoms, 54 k-points, 432-point k-mesh for the density of states): 17 s on 16 vCPUs (Intel Xeon).", "r²SCAN+SOC single point with density of states (12 atoms, 54 k-points, 432-point k-mesh for the density of states): 23 s on 16 vCPUs (AMD EPYC).", "Together these used 84 vCPU-minutes."]}}